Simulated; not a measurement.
{"formula": "SnO2", "space_group": "P4_2/mnm", "property": "point defect", "of": {"defect": "Na on Sn's site"}, "method": {"name": "DD-RSH-CAM supercell at one k-point, with the atoms relaxed from where r²SCAN left them after a search in PBEsol, and corrected for its size, with r²SCAN's changes of energy in a larger supercell of 144 atoms", "program": "VASP 6.6.1, with our DFT code for the band gap and the permittivities, and pydefect 0.10.1 for the correction", "known_error": "This sort of defect wasn't checked systematically, but donors' levels deeper than 0.1 eV were 0.4 eV from measured ones on average, and anion vacancies' 0.2 eV; those tests had no larger supercell and no relaxation in the hybrid. This method failed a later check on impurities of many sorts, though it would have passed without the cases in Ge. It missed 6 of 24 measured levels, and we allowed at most a fifth. With each missed one put at a band edge, it was off by 19% of the gap on average, and a guess of mid-gap by 28%. That leaves out 82 more, which it hadn't settled or hadn't been run for. Of the 17 in hosts other than Ge it missed 3, and was off by 14%, against that guess's 25%."}, "notes": ["Charges from +1 to −3 were calculated, in a supercell of 72 atoms whose images lie 9.5 Å apart. There, at one mean-value k-point, away from Γ, VASP relaxed 23 defect structures with PBEsol, and then, with r²SCAN, the best at each charge that the defect held. A relaxation stops, often at its first step in the second functional, once it is predicted to gain under 4 meV more in the first or 8 meV in the second, and that gain is counted. One that runs out of steps may have up to 50 meV left. The size correction (after Kumagai and Oba) uses a static permittivity of 9.6 to 11.9 by axis.", "Each charge's spin was chosen at a k-point that splits degenerate levels, and in PBEsol unless another came close there, so a higher one may be the true one. Only the nearest neighbours are listed, so longer bonds may be left out.", "The remaining notes are on the crystal's structure and ground state.", "The gap of an oxide of Zn, Cd, In or tetravalent Sn in r²SCAN is often half the real one."], "caution": "Some of these results are doubtful; see the notes after them.", "structure": {"cell": {"a": 4.76, "c": 3.201}, "sites": [["Sn", "2a", 0, 0, 0], ["O", "4f", 0.3059, 0.3059, 0]], "relaxed_in": "r²SCAN", "starting_structure": "a measured one from the Crystallography Open Database"}, "values": {"host_band_gap_eV": 4.15, "stable_charges": null, "transition_levels": [{"charges": "+1/-1", "above_valence_band_eV": null, "below_conduction_band_eV": null}, {"charges": "-1/-2", "above_valence_band_eV": 2.89, "below_conduction_band_eV": 1.25}, {"charges": "-2/-3", "above_valence_band_eV": 3.1, "below_conduction_band_eV": 1.05}]}, "ground_state": {"method": "r²SCAN", "program": "our DFT code", "energy_above_hull_meV_per_atom": 0, "magnetic_order": "none"}, "notes_on_the_results": {"notes": ["VASP then relaxed the perfect cell and six of the defect's structures in DD-RSH-CAM, on the same lattice. The perfect cell's atoms moved by up to 0.01 Å, which gained 0.01 eV, and the defect's structures were given the same moves beforehand. The valence-band top is the perfect cell's highest level, moved by r²SCAN's step from its k-point to the true top. The gap of 4.15 eV is DD-RSH-CAM's by our DFT code on r²SCAN's structure, plus the 0.01 eV by which relaxing widened it at the cell's k-point. These values leave out spin–orbit coupling, which hardly changes the ground state's gap. DD-RSH-CAM's share of exact exchange falls from 100% at short range to 24% at long range, which is the inverse of the crystal's electronic permittivity, and is half way between at 0.3 Å.", "The study in r²SCAN has these doubts. At a charge of +1, but for the move of the valence-band top to HSE06's, holes are bound hardly more deeply than in the perfect crystal, if at all, and may lie on the host. So that charge isn't counted. By this method a hole also traps itself in the perfect crystal, by 0.19 eV, so no more than the rest of its depth binds it to the defect. Whether a charge more positive than 0 is stable isn't known, since that turns on an energy that this method can't give. The hybrid started only from its structures, so a level beside a charge of +1 isn't settled here either.", "With r²SCAN, VASP also relaxed the states that are stable or nearly so in a larger supercell, of 144 atoms whose images lie 13.5 Å apart, and corrected them likewise. That changed their energies by 0.00 eV at +1, −0.04 eV at 0, −0.01 eV at −1, +0.12 eV at −2 and +0.16 eV at −3. DD-RSH-CAM wasn't run in that cell, and its energies at those charges are given the same changes.", "As the Fermi level rises through the gap, the defect's charge seems to go from +1 to −1, then −2, then −3. (+1/−1) isn't settled, and came out 2.15 eV above the valence-band top and 2.00 eV below the conduction-band bottom. It takes more than one electron at once (negative U), and there the charge 0 lies 0.39 eV higher. (−1/−2) lies 2.89 eV above the valence-band top and 1.25 eV below the conduction-band bottom. (−2/−3) lies 3.10 eV above the valence-band top and 1.05 eV below the conduction-band bottom.", "Counting from the valence-band top, the study from r²SCAN's energies, in HSE06's gap of 2.8 eV, has (+1/0) at 0.84 eV; (0/−1) at 0.99 eV; (−1/−2) unsettled at 1.41 eV; (−2/−3) at 2.10 eV. That puts (+1/0) 2.00 eV, (0/−1) 1.85 eV and (−2/−3) 0.74 eV below HSE06's conduction-band bottom. That study's energy at a charge of −2 isn't plain r²SCAN's, whose self-interaction tends to spread a carrier. The trapped hole's energy is taken from its orbital, as calculated in the same structure without that carrier. Not all of that study's levels are settled.", "At a charge of −3, it has 6 O at 2.21 to 2.28 Å, where Sn had 6 O at 2.06 Å. At a charge of −2, with one unpaired electron and 89% of the atoms' spin on one O, it has 6 O at 2.20 to 2.33 Å, where Sn had 6 O at 2.06 Å. At a charge of −1, with two unpaired electrons and 89% of the atoms' spin on two O, it has 6 O at 2.18 to 2.26 Å, where Sn had 6 O at 2.06 Å. At a charge of +1, with four unpaired electrons and 89% of the atoms' spin on four O, it has 6 O at 2.11 to 2.28 Å, where Sn had 6 O at 2.06 Å.", "The defect's own relaxation in DD-RSH-CAM gained 1.36 eV at +1, 0.22 eV at 0, 1.00 eV at −1, 0.10 eV at −2 and 0.09 eV at −3. With self-interaction taken out, the study in r²SCAN traps a hole 2.10 eV from the valence-band top, at a charge of −2. Methods can differ by half an eV or more on such a carrier, even on one structure.", "The following capture's numbers are only for information, and aren't settled, since one of its two states isn't counted as stable. At a charge of 0 the defect can capture an electron from the conduction-band bottom, which frees 2.39 eV. Its luminescence isn't settled, since with the atoms held the charge of −1 didn't stay on the defect, so these numbers are only for information. The atoms then rearrange, by 9.6 amu^½ Å in mass-weighted distance, and give 3.23 eV to phonons, which is more than that, so it gives off no light. Of that relaxation, 0.13 eV is the correction for the cell's size, mostly for the ions' polarisation beyond it. The motion and its forces are only those within the cell. An atom moves by 1.5 Å or more, so that distance is too long if a like site lies nearer. By the forces that set off that motion, the phonons' mean energy is 9 meV, and so the Huang–Rhys factor is 343. The two states' parabolas cross 0.05 eV up, which is the classical barrier to capture without light. Any error in DD-RSH-CAM's gap passes into these energies. This capture is at the level (0/−1), 1.76 eV above the valence-band top and 2.39 eV below the conduction-band bottom. That isn't among the levels above, since the state at a charge of 0 misses being stable by 0.39 eV where it comes nearest. In that state, with one unpaired electron and 90% of the atoms' spin on two O, it has 6 O at 2.05 to 2.42 Å, where Sn had 6 O at 2.06 Å, and lies 0.3 Å off the site, and one O atom has moved 1.5 Å off its site, and two O have formed a bond of 1.30 Å.", "The charge −2 is stable by only 0.10 eV, which is within this method's error, so it may not be stable at all. In our tests on nine oxides of Zn, Cd or main-group metals, DD-RSH-CAM's gap was always wider than the measured one, by 0.7 eV on average. So this gap may be too wide, and levels may lie nearer one edge or both than is given.", "This defect has no settled list of stable charges in HSE06 or DD-RSH-CAM, so the functionals aren't compared on those, or on whether it has donor or acceptor levels. Of the levels that can be compared, (−2/−3) differs most: r²SCAN, HSE06 and DD-RSH-CAM put it 74%, 61% and 75% of the way up their gaps, and differ by 14% of the gap. Levels that aren't settled in r²SCAN, HSE06 or DD-RSH-CAM are left out of this comparison, and the functionals may differ more on those. These results aren't independent: each hybrid starts from r²SCAN's structures and spins and tries no other charge, and r²SCAN takes HSE06's band edges.", "Across a series of dopants on Sn's site in this crystal, r²SCAN, HSE06 and DD-RSH-CAM only partly agree on the trend of the levels that all three give as values. Among 12 dopants, 15 pairs of those levels have the same charges and lie at least 5% of the gap apart in some functional, and all three put 10 of these pairs in the same order. That leaves out any level that one of them doesn't settle, on which they may agree less. On whether a dopant can turn positive, negative, both or neither anywhere in the gap, they agree for 8 of the 12 whose stable charges all three give."]}, "run_times": {"this_property": ["Our DFT code, r²SCAN DFPT permittivity and Born charges with their ground state (6 atoms, 192 k-points, further k-points of its own for the field's response): 23 s on 4 vCPUs (Intel Xeon 6975P-C).", "Our DFT code, RPA@r²SCAN dielectric matrix at one q-point with its ground state (6 atoms, 8 k-points, 651 empty bands, 150 eV screening cutoff): 4 s on 4 vCPUs (AMD EPYC).", "Our DFT code, DD-RSH-CAM single point (6 atoms, 175 k-points): 8 s on 16 vCPUs (AMD EPYC).", "Our DFT code, r²SCAN single point (6 atoms, 175 k-points): 2 s on 4 vCPUs (AMD EPYC).", "Our DFT code, HSE06 single point (6 atoms, 175 k-points): 9 s on 16 vCPUs (AMD EPYC).", "Our DFT code, r²SCAN single point with band energies (6 atoms, 250 k-points, bands at 4 k-points): 5 s on 4 vCPUs (AMD EPYC).", "Our DFT code, r²SCAN DFPT Γ-point phonons, permittivity and Born charges with their ground state (6 atoms, 192 k-points, further k-points of its own for the field's response): 4 s on one H100 GPU.", "pydefect, finite-size charge corrections, 43 runs: 2 to 5 s each on 4 vCPUs, summing to 2.1 min.", "Its runs, timed or not, include those on the perfect crystal, and the semilocal search for the defect's structures."]}}